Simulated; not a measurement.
{"formula": "K2Si2O5", "space_group": "Cc", "property": "relaxed structure and ground state", "method": {"name": "HSEsol", "program": "dft", "in_general": "The crystal is relaxed with density functional theory in a plane-wave PAW code, using HSEsol, a hybrid of PBEsol with a quarter of exact exchange at short range, with spin. DFT starts from a learned potential's guess (PET-MAD or PET-OMat) where that lies near the starting structure, and from the starting structure too where the guess goes far. A few collinear magnetic orders are tried wherever a moment survives, and the relaxation keeps the starting symmetry unless such an order lowers it. All this is at 0 K, for perfectly ordered crystals, without zero-point energy, spin–orbit coupling, a Hubbard U or long-range dispersion forces. Here r²SCAN relaxes each crystal first and searches its magnetic orders. HSEsol then relaxes it again on a coarser k-mesh, and its energy is corrected to the usual mesh by the change that r²SCAN shows between the two. In HSE06, where we tested it, that leaves an error of about 2 meV per atom in an insulator, and up to 20 in a metal. Where both functionals give a crystal no moments and a gap of over 0.15 eV, and r²SCAN shows that the coarser mesh displaces its structure, that is corrected in the same way.", "caveats": ["HSEsol keeps HSE06's screening length, which HSE06's authors chose partly by its agreement with 13 solids' measured band gaps, and this crystal may have been among them."]}, "values": {"volume_Å3_per_atom": 15.19, "density_g_per_cm3": 2.6, "formation_energy_eV_per_atom": -2.676, "band_gap_eV": 6.15, "least_direct_gap_eV": 6.15, "magnetic_order": "none"}, "structure": {"cell": {"a": 16.508, "b": 11.19, "c": 9.938, "beta": 116.67}, "sites": [["K", "4a", 0, 0.016, 0], ["K", "4a", 0.0292, 0.2303, 0.7605], ["K", "4a", 0.0665, 0.4731, 0.9322], ["K", "4a", 0.1627, 0.2209, 0.5955], ["K", "4a", 0.3194, 0.2317, -0.0088], ["K", "4a", 0.3684, 0.2414, 0.4001], ["Si", "4a", 0.1079, 0.2729, 0.2104], ["Si", "4a", 0.2068, 0.0301, 0.3471], ["Si", "4a", 0.2235, 0.4815, 0.7964], ["Si", "4a", 0.3344, 0.0154, 0.695], ["Si", "4a", 0.3445, 0.4814, 0.6377], ["Si", "4a", 0.4513, 0.2529, 0.7998], ["O", "4a", 0.0451, 0.2963, 0.2986], ["O", "4a", 0.0498, 0.2433, 0.0401], ["O", "4a", 0.1265, 0.055, 0.7541], ["O", "4a", 0.1679, 0.3747, 0.8143], ["O", "4a", 0.165, 0.3966, 0.2323], ["O", "4a", 0.1846, 0.1741, 0.3147], ["O", "4a", 0.2445, 0.0167, 0.5304], ["O", "4a", 0.2592, 0.4419, 0.6715], ["O", "4a", 0.296, -0.0014, 0.8205], ["O", "4a", 0.3106, 0.4806, 0.4545], ["O", "4a", 0.3719, 0.1533, 0.7145], ["O", "4a", 0.3866, 0.3971, 0.2146], ["O", "4a", 0.4057, 0.0843, 0.2176], ["O", "4a", 0.4173, 0.3698, 0.6884], ["O", "4a", 0.4708, 0.2798, 0.9658]], "relaxed_in": "HSEsol", "starting_structure": "a measured one from the Crystallography Open Database", "before_relaxation": {"space_group": "Cc", "cell": {"a": 16.322, "b": 11.243, "c": 9.919, "beta": 115.97}, "sites": [["K", "4a", 0, 0.0149, 0], ["K", "4a", 0.0161, 0.2396, 0.7638], ["K", "4a", 0.0547, 0.4792, 0.95], ["K", "4a", 0.1553, 0.2254, 0.6055], ["K", "4a", 0.3037, 0.2333, 0.0013], ["K", "4a", 0.3578, 0.2432, 0.4129], ["Si", "4a", 0.1009, 0.27, 0.2184], ["Si", "4a", 0.1951, 0.0246, 0.3571], ["Si", "4a", 0.2157, 0.486, 0.8062], ["Si", "4a", 0.3231, 0.0186, 0.7031], ["Si", "4a", 0.3374, 0.4822, 0.6475], ["Si", "4a", 0.4413, 0.2522, 0.8048], ["O", "4a", 0.0373, 0.2969, 0.3052], ["O", "4a", 0.0428, 0.2431, 0.0485], ["O", "4a", 0.1147, 0.0592, 0.7687], ["O", "4a", 0.1551, 0.384, 0.8209], ["O", "4a", 0.1637, 0.3885, 0.2445], ["O", "4a", 0.1739, 0.1672, 0.3204], ["O", "4a", 0.2318, 0.0157, 0.5409], ["O", "4a", 0.2513, 0.4411, 0.6821], ["O", "4a", 0.2847, 0.0087, 0.8315], ["O", "4a", 0.3049, 0.4824, 0.4651], ["O", "4a", 0.3608, 0.1557, 0.713], ["O", "4a", 0.3781, 0.3965, 0.2247], ["O", "4a", 0.3949, 0.0816, 0.2278], ["O", "4a", 0.411, 0.3718, 0.6987], ["O", "4a", 0.4587, 0.2742, 0.9705]]}}, "measured": ["Measured at 150 K: a = 16.322 Å, b = 11.243 Å, c = 9.919 Å and β = 115.97° (Acta Crystallographica B, 1998; COD 2003026). The relaxed volume is 0.2% larger. In the measured cell, the relaxed fractional coordinates put every atom within 0.21 Å of its measured place."], "notes_on_the_results": {"notes": ["Relaxed K₂Si₂O₅: space group Cc, 54 atoms in the primitive cell, 15.19 Å³ per atom, 2.60 g/cm³", "Neighbours: K1 has 7 O at 2.58 to 3.21 Å [2 more O at 3.66 to 3.69 Å]. K2 has 6 O at 2.55 to 2.80 Å [KO₆ octahedron, angles 81 to 106°]. K3 has 6 O at 2.63 to 3.15 Å and 1 K at 3.12 Å [1 more O at 3.41 Å]. K4 and K6 have 8 O at 2.65 to 3.25 Å [1 more O at 3.41 to 3.47 Å]. K5 has 8 O at 2.63 to 3.35 Å, 1 K at 3.32 Å and 5 Si at 3.36 to 3.48 Å [1 more O at 3.59 Å]. Si1, Si2, Si3, Si4, Si5 and Si6 have 4 O at 1.56 to 1.66 Å [SiO₄ tetrahedron, angles 100 to 118°]. O1, O6, O7, O8 and O9 have 2 Si at 1.64 to 1.66 Å (135 to 146° apart) and 2 K at 2.84 to 3.15 Å. O2, O4, O12, O13 and O15 have 1 Si at 1.56 to 1.57 Å and 4 K at 2.61 to 2.85 Å. O3 has 1 Si at 1.56 Å and 3 K (1 at 2.55, 1 at 2.58 and 1 at 2.67 Å). O5 has 2 Si at 1.63 Å (166° apart) and 1 K at 2.81 Å. O10, O11 and O14 have 2 Si at 1.64 to 1.65 Å (141 to 151° apart) and 3 K at 2.95 to 3.35 Å. The shortest Si–Si distance is 3.05 Å.", "Formation energy: −2.676 eV per atom, from bcc K (space group Im-3m), Si (space group Fd-3m) and O₂ molecules.", "Magnetism: no moments.", "r²SCAN had relaxed the crystal to 15.32 Å³ per atom.", "Band gap (HSEsol): 6.15 eV, direct, at Γ. On this structure r²SCAN's gap is 5.14 eV, and direct."]}, "run_times": {"this_calculation": ["The learned potential PET-MAD, first guess at the structure, which DFT may not use (54 atoms): 21 s on 4 vCPUs (AMD EPYC).", "r²SCAN single point, 3 runs (54 atoms): from 15 s (4 k-points) to 60 s (48 k-points) on 4 vCPUs (AMD EPYC), summing to 2.0 min.", "r²SCAN single point (54 atoms, 48 k-points): 34 s on 16 vCPUs (Intel Xeon).", "r²SCAN relaxation (54 atoms, 12 k-points, 6 steps): 76 s on 4 vCPUs (Intel Xeon 6975P-C).", "HSEsol relaxation (54 atoms, 4 k-points, 10 steps): 22 min on 16 vCPUs (Intel Xeon).", "r²SCAN single point with band energies, 2 runs (54 atoms, 12 k-points): 27 s (bands at 5 k-points) and 60 s (bands at 58 k-points) on 16 vCPUs (Intel Xeon).", "HSEsol single point (54 atoms, 9 k-points): 2.2 min on 32 vCPUs (AMD EPYC).", "Together these used 7.9 vCPU-hours."]}}